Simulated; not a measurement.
{"formula": "CaAl11", "space_group": "I4_1/amd", "property": "relaxed structure and formation energy", "method": {"name": "r²SCAN", "program": "dft", "known_error": "On alloys and other crystals with few anions or none in our tests, it missed measured formation enthalpies by 0.05 eV per atom and volumes by 1.5% on average. Its competing phases and elements may have used any of our builds. Put on one zero, their energies agreed within 0.13 meV per atom in nine of ten, but about one magnetic run in fifty ended in another state."}, "notes": ["A learned potential took the relaxation's first steps, and DFT finished it. No distortion of lower symmetry was looked for, except any that an order of spins or orbitals brings, so the crystal may be unstable against one.", "The hull is built from a list of measured and predicted phases of these elements, in the same method. Most of those were relaxed by a learned potential and then loosely by DFT, which in a few left the potential's cell as it was.", "The states at the Fermi level are averaged over about 0.1 eV.", "A label such as Al1 counts that element's sites, in the structure's order.", "The formation energy is relative to fcc Ca and fcc Al.", "Our list of phases has no other structure of this formula, so none was compared."], "values": {"formation_energy_eV_per_atom": -0.039, "energy_above_hull_meV_per_atom": 52, "cohesive_energy_eV_per_atom": 3.5, "band_gap_eV": 0.0, "states_at_fermi_level_per_eV_per_atom": 0.46, "unenhanced_sommerfeld_coefficient_mJ_per_K2_per_mol_of_atoms": 1.09, "density_g_per_cm3": 2.57, "volume_Å3_per_atom": 18.12, "magnetic_order": "none", "dimensions_of_bonding": 3, "is_polar": false, "nearest_neighbours_Å": {"Al–Al": 2.69, "Ca–Al": 3.44}, "neighbours": {"Ca": "22 Al at 3.44 to 3.86 Å", "Al1": "12 Al (4 at 2.88 and 8 at 2.99 Å) and 2 Ca at 3.63 Å", "Al2": "10 Al (4 at 2.70, 4 at 2.73 and 2 at 2.88 Å) and 2 Ca at 3.86 Å", "Al3": "10 Al at 2.69 to 3.12 Å and 2 Ca at 3.44 and 3.51 Å"}, "lowest_mixture_of_other_formulas": [{"formula": "Al", "share_of_atoms": 0.75}, {"formula": "CaAl2", "space_group": "Fd-3m", "share_of_atoms": 0.25, "formation_energy_eV_per_atom": -0.363, "structure_is_from": "the Materials Project"}], "energy_above_that_mixture_meV_per_atom": 52}, "structure": {"origin_choice": 2, "cell": {"a": 10.948, "c": 7.256}, "sites": [["Ca", "4a", 0, 0.75, 0.125], ["Al", "4b", 0, 0.25, 0.375], ["Al", "8d", 0, 0, 0.5], ["Al", "32i", 0.1227, 0.0435, 0.1796]], "relaxed_in": "r²SCAN", "before_relaxation": {"source": "a calculated one from the Alexandria database", "space_group": "I4_1/amd", "origin_choice": 2, "cell": {"a": 11.103, "c": 7.245}, "sites": [["Ca", "4a", 0, 0.75, 0.125], ["Al", "4b", 0, 0.25, 0.375], ["Al", "8d", 0, 0, 0.5], ["Al", "32i", 0.1223, 0.0442, 0.1786]]}}, "notes_on_the_results": {"notes": ["The relaxed crystal is itself among the listed phases, one from Alexandria.", "No moments survive from a start with parallel spins."]}, "run_times": {"relaxation_and_ground_state": ["The learned potential PET-MAD, first guess at the structure, which DFT may not use (24 atoms): 11 s on 4 vCPUs (AMD EPYC).", "r²SCAN single point, 2 runs (24 atoms): 7 s (96 k-points, light settings) and 23 s (32 k-points, spin-polarised) on 4 vCPUs.", "r²SCAN single point (24 atoms, 96 k-points, spin-polarised, light settings): 5 s on 16 vCPUs (AMD EPYC).", "r²SCAN relaxation, 2 runs (24 atoms): 10 s (96 k-points, 5 steps) and 13 s (256 k-points, 4 steps) on 16 vCPUs (AMD EPYC).", "r²SCAN single point with band energies (24 atoms, 108 k-points, bands at 72 k-points): 14 s on 16 vCPUs (AMD EPYC).", "Together these used 14 vCPU-minutes."]}}